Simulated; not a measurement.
{"formula": "HfTiAs", "space_group": "I4/mmm", "property": "relaxed structure and formation energy", "method": {"name": "r²SCAN", "program": "dft", "known_error": "On compounds other than oxides and halides in our tests, it missed measured formation enthalpies by 0.06 eV per atom and volumes by 1.6% on average. Its competing phases and elements may have used any of our builds. Put on one zero, their energies agreed within 0.13 meV per atom in nine of ten, but about one magnetic run in fifty ended in another state."}, "notes": ["A learned potential took the relaxation's first steps, and DFT finished it. No distortion of lower symmetry was looked for, except any that an order of spins or orbitals brings, so the crystal may be unstable against one.", "The values with spin–orbit coupling rest on a further run, with no atom moved. All the others leave it out.", "The hull is built from a list of measured and predicted phases of these elements, in the same method. Most of those were relaxed by a learned potential and then loosely by DFT, which in a few left the potential's cell as it was.", "In our tests the cohesive energies of 22 transition metals missed by 0.4 eV per atom on average, and a compound carries its elements' errors in proportion.", "The states at the Fermi level are averaged over about 0.1 eV.", "The formation energy is relative to hcp Hf, ω-Ti (lower in r²SCAN than its usual form) and black As (not its usual form)."], "caution": "Some of these results are doubtful; see the notes after them.", "values": {"formation_energy_eV_per_atom": -0.989, "energy_above_hull_meV_per_atom": 6, "cohesive_energy_eV_per_atom": 5.63, "band_gap_eV": 0.0, "states_at_fermi_level_per_eV_per_atom": 0.44, "unenhanced_sommerfeld_coefficient_mJ_per_K2_per_mol_of_atoms": 1.03, "density_g_per_cm3": 9.67, "volume_Å3_per_atom": 17.24, "magnetic_order": "none", "list_of_orders": [{"order": "parallel spins", "energy_meV_per_magnetic_atom": -1.2}, {"order": "no moments", "energy_meV_per_magnetic_atom": 0}], "formation_energy_with_spin_orbit_eV_per_atom": -0.989, "band_gap_with_spin_orbit_eV": 0.0, "states_at_fermi_level_with_spin_orbit_per_eV_per_atom": 0.44, "dimensions_of_bonding": 3, "is_polar": false, "nearest_neighbours_Å": {"Ti–Ti": 2.65, "Ti–As": 2.68, "Hf–As": 2.75}, "neighbours": {"Hf": "5 As (4 at 2.75 and 1 at 2.80 Å), 4 Ti at 3.25 Å and 8 Hf (4 at 3.36 and 4 at 3.75 Å)", "Ti": "4 Ti at 2.65 Å, 4 As at 2.68 Å and 4 Hf at 3.25 Å", "As": "4 Ti at 2.68 Å and 5 Hf (4 at 2.75 and 1 at 2.80 Å)"}, "lowest_mixture_of_other_formulas": [{"formula": "Hf2As", "space_group": "Pnnm", "share_of_atoms": 0.5, "formation_energy_eV_per_atom": -0.904, "structure_is_from": "the Materials Project"}, {"formula": "Ti2As", "space_group": "Pnma", "share_of_atoms": 0.5, "formation_energy_eV_per_atom": -0.938, "structure_is_from": "OQMD"}], "energy_above_that_mixture_meV_per_atom": -68}, "structure": {"cell": {"a": 3.746, "c": 14.742}, "sites": [["Hf", "4e", 0, 0, 0.1799], ["Ti", "4c", 0, 0.5, 0], ["As", "4e", 0, 0, 0.3696]], "relaxed_in": "r²SCAN", "before_relaxation": {"source": "a calculated one from the Open Quantum Materials Database", "space_group": "I4/mmm", "cell": {"a": 3.754, "c": 14.78}, "sites": [["Hf", "4e", 0, 0, 0.1796], ["Ti", "4c", 0, 0.5, 0], ["As", "4e", 0, 0, 0.3697]]}}, "notes_on_the_results": {"notes": ["Through its 5 As, Hf shares edges with 8 Hf and 4 Ti, and corners with 4 Hf (Hf–As–Hf 149°) and 12 Ti. Through its 4 As, Ti shares edges with 4 Hf and 6 Ti, and corners with 12 Hf.", "The crystal lies 6 meV per atom above another structure of this formula, one from OQMD in space group Pnma. That structure has a formation energy of −0.995 eV per atom and 17.3 Å³ per atom, and is listed with 12 atoms in its primitive cell. On its own mesh of k-points, that structure's gap is zero in r²SCAN (a full calculation may find another magnetic order, and a gap that differs by about 1 eV).", "The relaxed crystal is itself among the listed phases, one built by analogy with a form of ZrTiAs.", "This is the lowest state found from eight collinear starts. The list's distances and energies, per Ti, are from rougher runs with fewer k-points, on the structure relaxed from parallel spins. The differences below zero are too small for those runs to tell, and the lowest had no final run."]}, "run_times": {"relaxation_and_ground_state": ["The learned potential PET-MAD, first guess at the structure, which DFT may not use (6 atoms): 19 s on 4 vCPUs (AMD EPYC).", "r²SCAN single point, 12 runs: from 6 s (6 atoms, 392 k-points, light settings) to 41 s (12 atoms, 196 k-points, spin-polarised, light settings) on 4 vCPUs (AMD EPYC), summing to 3.5 min.", "r²SCAN single point (12 atoms, 288 k-points, spin-polarised, light settings): 39 s on 16 vCPUs (AMD EPYC).", "r²SCAN relaxation (6 atoms, 400 k-points, 5 steps): 13 s on 4 vCPUs (AMD EPYC).", "r²SCAN single point with band energies (6 atoms, 512 k-points, bands at 184 k-points): 12 s on 4 vCPUs (AMD EPYC).", "r²SCAN single point with density of states (6 atoms, 243 k-points, 1,944-point k-mesh for the density of states): 14 s on 4 vCPUs (AMD EPYC).", "r²SCAN+SOC single point with density of states (6 atoms, 243 k-points, 1,944-point k-mesh for the density of states): 18 s on 16 vCPUs (Intel Xeon).", "Together these used 33 vCPU-minutes."]}}